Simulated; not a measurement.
{"series": "Core levels after adsorption of Hhfac on bare oxides", "what_changes": "the oxide", "about": "These values are gathered from the members' own records, and the series may have further members that aren't given here. A pair of members is compared in the methods that have both. The methods disagree on it if two put it in opposite orders, each by more than any stated margin, and it's otherwise too close to tell if one is within that margin. Signs are counted likewise. A percentage is null where the mean size is within the margin. Agreement between methods doesn't show that they're right.", "quantities": [{"quantity": "F 1s binding energy from the clean face's vacuum level, in eV", "methods_and_checks": ["Plane-wave PAW DFT in VASP 6.6.1, as the difference of total energies with and without a core hole, corrected on a surface for the hole's periodic images. Each functional takes the same structure, which r²SCAN+rVV10 in our DFT code relaxed, mostly from a learned potential's proposal. Each element's binding energies are tied to one measured line, so the functionals' agreement on their size shows little, and it's their changes between members that test them. The runs have a frozen core, and on our test molecules r²SCAN's 2p shifts of Al, Si, P and S were on average 6 to 7% larger than all-electron PySCF's, by up to 0.6 eV, and some metals' were off by as large a share or more. A small shift whose initial- and final-state parts nearly cancel can be off by a larger one. A member with unlike atoms of an element gives the sort that its note names. Unless the quantity names an element, that atom can be of another element from one member to the next, as the one that binds comes first. Outside metals each face has its own zero, its vacuum level, so a change of binding energy between faces includes that of their potentials, and spectra wouldn't show it as it stands. Members can differ in their site and coverage, and their own records have the known errors."], "members": [{"member": "bare MgO(100)", "note": "1s of F in Hhfac, bonded to C, and to Mg of the surface; its sort is unchecked against measurements", "r²SCAN": 692.85, "HSE06": 692.82, "PBEsol": 692.78}, {"member": "bare α-Al₂O₃(0001)", "note": "1s of F in Hhfac, bonded to C, and to Al of the surface; its sort is unchecked against measurements", "r²SCAN": 693.78, "HSE06": 693.76, "PBEsol": 693.69}, {"member": "bare anatase TiO₂(101)", "note": "1s of F in Hhfac, bonded to C, and to Ti of the surface; its sort is unchecked against measurements", "r²SCAN": 692.88, "HSE06": 692.93, "PBEsol": 692.77}, {"member": "bare Cu₂O(111)", "note": "1s of F in Hhfac, bonded to C; its own record has a doubt; its sort is unchecked against measurements. Its energy was slow to settle, probably as electrons drifted into a level that the hole pulls down, so every functional's value may include some or all of that transfer.", "r²SCAN": 692.5, "HSE06": 692.53, "PBEsol": 692.42}, {"member": "bare β-Ga₂O₃(010)", "note": "1s of F in Hhfac, bonded to C; the mean of 3 at 693.78 and 3 at 694.49 in r²SCAN; its sort is unchecked against measurements", "r²SCAN": 694.14, "HSE06": 694.17, "PBEsol": 694.06}, {"member": "bare monoclinic ZrO₂(-111)", "note": "1s of F in Hhfac, bonded to C, and to Zr of the surface; its sort is unchecked against measurements", "r²SCAN": 692.76, "HSE06": 692.78, "PBEsol": 692.67}, {"member": "bare bixbyite In₂O₃(111)", "note": "1s of F in Hhfac, bonded to C; its sort is unchecked against measurements", "r²SCAN": 692.86, "HSE06": 692.86, "PBEsol": 692.82}, {"member": "bare hexagonal La₂O₃(0001)", "note": "1s of F in Hhfac, bonded to C, and to La of the surface; its own record has a doubt; its sort is unchecked against measurements. Its energy was slow to settle, as La₂O₃'s is without a hole too.", "r²SCAN": 692.81, "HSE06": 692.85, "PBEsol": 692.72}, {"member": "bare monoclinic HfO₂(-111)", "note": "1s of F in Hhfac, bonded to C, and to Hf of the surface; its sort is unchecked against measurements", "r²SCAN": 692.95, "HSE06": 692.96, "PBEsol": 692.86}], "agreement": {"margin": 0.1, "all methods": {"on_each_member's_sign": {"agree": 9, "disagree": 0}, "on_each_pair's_order": {"agree": 23, "disagree": 0, "too_close_to_tell": 13}}, "HSE06 against r²SCAN": {"on_each_member's_sign": {"agree": 9, "disagree": 0}, "on_each_pair's_order": {"agree": 24, "disagree": 0, "too_close_to_tell": 12}, "mean_difference": 0.0144, "mean_absolute_difference_as_percent_of_the_mean_size": 0.0, "mean_absolute_difference_in_changes_between_members_as_percent_of_their_mean_size": 5.8}, "PBEsol against r²SCAN": {"on_each_member's_sign": {"agree": 9, "disagree": 0}, "on_each_pair's_order": {"agree": 23, "disagree": 0, "too_close_to_tell": 13}, "mean_difference": -0.0822, "mean_absolute_difference_as_percent_of_the_mean_size": 0.0, "mean_absolute_difference_in_changes_between_members_as_percent_of_their_mean_size": 3.7}}}, {"quantity": "shift from free Hhfac's F bonded to C, in eV", "methods_and_checks": ["Plane-wave PAW DFT in VASP 6.6.1, as the difference of total energies with and without a core hole, corrected on a surface for the hole's periodic images. Each functional takes the same structure, which r²SCAN+rVV10 in our DFT code relaxed, mostly from a learned potential's proposal. Each element's binding energies are tied to one measured line, so the functionals' agreement on their size shows little, and it's their changes between members that test them. The runs have a frozen core, and on our test molecules r²SCAN's 2p shifts of Al, Si, P and S were on average 6 to 7% larger than all-electron PySCF's, by up to 0.6 eV, and some metals' were off by as large a share or more. A small shift whose initial- and final-state parts nearly cancel can be off by a larger one. A member with unlike atoms of an element gives the sort that its note names. Unless the quantity names an element, that atom can be of another element from one member to the next, as the one that binds comes first. Outside metals each face has its own zero, its vacuum level, so a change of binding energy between faces includes that of their potentials, and spectra wouldn't show it as it stands. Members can differ in their site and coverage, and their own records have the known errors."], "members": [{"member": "bare MgO(100)", "note": "1s of F in Hhfac, bonded to C, and to Mg of the surface; counted from free Hhfac's F bonded to C (the mean of 3 such atoms, at 694.56 eV in r²SCAN, which lie from 694.52 to 694.63); its sort is unchecked against measurements", "r²SCAN": -1.71, "HSE06": -1.77, "PBEsol": -1.74}, {"member": "bare α-Al₂O₃(0001)", "note": "1s of F in Hhfac, bonded to C, and to Al of the surface; counted from free Hhfac's F bonded to C (the weighted mean of 4 such atoms, at 694.49 eV in r²SCAN, which lie from 694.42 to 694.63); its sort is unchecked against measurements", "r²SCAN": -0.71, "HSE06": -0.77}, {"member": "bare anatase TiO₂(101)", "note": "1s of F in Hhfac, bonded to C, and to Ti of the surface; counted from free Hhfac's F bonded to C (the one at 694.41 eV in r²SCAN, 1.32 Å from its heavy neighbour); its sort is unchecked against measurements", "r²SCAN": -1.52, "HSE06": -1.54, "PBEsol": -1.59}, {"member": "bare Cu₂O(111)", "note": "1s of F in Hhfac, bonded to C; counted from free Hhfac's F bonded to C (the mean of 6 such atoms, at 694.49 eV in r²SCAN, which lie from 694.41 to 694.63); its own record has a doubt; its sort is unchecked against measurements. Its energy was slow to settle, probably as electrons drifted into a level that the hole pulls down, so every functional's value may include some or all of that transfer.", "r²SCAN": -1.99, "PBEsol": -2.03}, {"member": "bare β-Ga₂O₃(010)", "note": "1s of F in Hhfac, bonded to C; the mean of 3 at -0.63 and 3 at -0.06 in r²SCAN; counted from free Hhfac's F bonded to C (the mean of 3 such atoms, at 694.42 eV in r²SCAN) and free Hhfac's F bonded to C (the mean of 3 such atoms, at 694.56 eV in r²SCAN, which lie from 694.52 to 694.63); its sort is unchecked against measurements", "r²SCAN": -0.35, "HSE06": -0.36, "PBEsol": -0.38}, {"member": "bare monoclinic ZrO₂(-111)", "note": "1s of F in Hhfac, bonded to C, and to Zr of the surface; counted from free Hhfac's F bonded to C (the one at 694.42 eV in r²SCAN, 1.35 Å from its heavy neighbour); its sort is unchecked against measurements", "r²SCAN": -1.66, "HSE06": -1.7, "PBEsol": -1.7}, {"member": "bare bixbyite In₂O₃(111)", "note": "1s of F in Hhfac, bonded to C; counted from free Hhfac's F bonded to C (the mean of 6 such atoms, at 694.49 eV in r²SCAN, which lie from 694.41 to 694.63); its sort is unchecked against measurements", "r²SCAN": -1.63, "HSE06": -1.67, "PBEsol": -1.63}, {"member": "bare hexagonal La₂O₃(0001)", "note": "1s of F in Hhfac, bonded to C, and to La of the surface; counted from free Hhfac's F bonded to C (the one at 694.43 eV in r²SCAN, 1.34 Å from its heavy neighbour); its own record has a doubt; its sort is unchecked against measurements. Its energy was slow to settle, as La₂O₃'s is without a hole too.", "r²SCAN": -1.61, "HSE06": -1.64, "PBEsol": -1.66}, {"member": "bare monoclinic HfO₂(-111)", "note": "1s of F in Hhfac, bonded to C, and to Hf of the surface; counted from free Hhfac's F bonded to C (the one at 694.41 eV in r²SCAN, 1.32 Å from its heavy neighbour); its sort is unchecked against measurements", "r²SCAN": -1.46, "HSE06": -1.5}]}, {"quantity": "O 1s binding energy from the clean face's vacuum level, in eV", "methods_and_checks": ["Plane-wave PAW DFT in VASP 6.6.1, as the difference of total energies with and without a core hole, corrected on a surface for the hole's periodic images. Each functional takes the same structure, which r²SCAN+rVV10 in our DFT code relaxed, mostly from a learned potential's proposal. Each element's binding energies are tied to one measured line, so the functionals' agreement on their size shows little, and it's their changes between members that test them. The runs have a frozen core, and on our test molecules r²SCAN's 2p shifts of Al, Si, P and S were on average 6 to 7% larger than all-electron PySCF's, by up to 0.6 eV, and some metals' were off by as large a share or more. A small shift whose initial- and final-state parts nearly cancel can be off by a larger one. A member with unlike atoms of an element gives the sort that its note names. Unless the quantity names an element, that atom can be of another element from one member to the next, as the one that binds comes first. Outside metals each face has its own zero, its vacuum level, so a change of binding energy between faces includes that of their potentials, and spectra wouldn't show it as it stands. Members can differ in their site and coverage, and their own records have the known errors."], "members": [{"member": "bare MgO(100)", "note": "1s of O in Hhfac, bonded to H and C, and to Mg of the surface; its sort is unchecked against measurements", "r²SCAN": 536.92, "HSE06": 536.86, "PBEsol": 536.95}, {"member": "bare α-Al₂O₃(0001)", "note": "1s of O in Hhfac, bonded to C, and to Al of the surface; its sort is unchecked against measurements", "r²SCAN": 537.4, "HSE06": 537.36, "PBEsol": 537.46}, {"member": "bare anatase TiO₂(101)", "note": "1s of O in Hhfac, bonded to C, and to Ti of the surface; its sort is unchecked against measurements", "r²SCAN": 536.91, "HSE06": 536.91, "PBEsol": 536.95}, {"member": "bare Cu₂O(111)", "note": "1s of O in Hhfac, bonded to H and C; its own record has a doubt; its sort is unchecked against measurements", "r²SCAN": 537.65, "HSE06": 537.66, "PBEsol": 537.62}, {"member": "bare β-Ga₂O₃(010)", "note": "1s of O in Hhfac, bonded to C, and to Ga of the surface; its sort is unchecked against measurements", "r²SCAN": 538.35, "HSE06": 538.36, "PBEsol": 538.4}, {"member": "bare monoclinic ZrO₂(-111)", "note": "1s of O in Hhfac, bonded to C, and to Zr of the surface; its sort is unchecked against measurements", "r²SCAN": 536.48, "HSE06": 536.42, "PBEsol": 536.56}, {"member": "bare bixbyite In₂O₃(111)", "note": "1s of O in Hhfac, bonded to C, and to In of the surface; its sort is unchecked against measurements", "r²SCAN": 536.74, "HSE06": 536.67, "PBEsol": 536.78}, {"member": "bare hexagonal La₂O₃(0001)", "note": "1s of O in Hhfac, bonded to C, and to La of the surface; its own record has a doubt; its sort is unchecked against measurements. Its energy was slow to settle, as La₂O₃'s is without a hole too.", "r²SCAN": 535.93, "HSE06": 535.89, "PBEsol": 535.99}, {"member": "bare monoclinic HfO₂(-111)", "note": "1s of O in Hhfac, bonded to C, and to Hf of the surface; its sort is unchecked against measurements", "r²SCAN": 536.86, "HSE06": 536.79, "PBEsol": 536.9}]}, {"quantity": "shift from free Hhfac's O bonded to H and C, in eV", "methods_and_checks": ["Plane-wave PAW DFT in VASP 6.6.1, as the difference of total energies with and without a core hole, corrected on a surface for the hole's periodic images. Each functional takes the same structure, which r²SCAN+rVV10 in our DFT code relaxed, mostly from a learned potential's proposal. Each element's binding energies are tied to one measured line, so the functionals' agreement on their size shows little, and it's their changes between members that test them. The runs have a frozen core, and on our test molecules r²SCAN's 2p shifts of Al, Si, P and S were on average 6 to 7% larger than all-electron PySCF's, by up to 0.6 eV, and some metals' were off by as large a share or more. A small shift whose initial- and final-state parts nearly cancel can be off by a larger one. A member with unlike atoms of an element gives the sort that its note names. Unless the quantity names an element, that atom can be of another element from one member to the next, as the one that binds comes first. Outside metals each face has its own zero, its vacuum level, so a change of binding energy between faces includes that of their potentials, and spectra wouldn't show it as it stands. Members can differ in their site and coverage, and their own records have the known errors."], "members": [{"member": "bare MgO(100)", "note": "1s of O in Hhfac, bonded to H and C, and to Mg of the surface; counted from free Hhfac's O bonded to H and C; its sort is unchecked against measurements", "r²SCAN": -3.51, "HSE06": -3.55, "PBEsol": -3.45}, {"member": "bare α-Al₂O₃(0001)", "note": "1s of O in Hhfac, bonded to H and C; counted from free Hhfac's O bonded to H and C; its sort is unchecked against measurements", "r²SCAN": -1.7, "HSE06": -1.73, "PBEsol": -1.71}, {"member": "bare anatase TiO₂(101)", "note": "1s of O in Hhfac, bonded to H and C; counted from free Hhfac's O bonded to H and C; its sort is unchecked against measurements", "r²SCAN": -2.13, "HSE06": -2.07, "PBEsol": -2.14}, {"member": "bare Cu₂O(111)", "note": "1s of O in Hhfac, bonded to H and C; counted from free Hhfac's O bonded to H and C; its own record has a doubt; its sort is unchecked against measurements", "r²SCAN": -2.78, "HSE06": -2.76, "PBEsol": -2.78}, {"member": "bare β-Ga₂O₃(010)", "note": "1s of O in Hhfac, bonded to H and C, and to Ga of the surface; counted from free Hhfac's O bonded to H and C; its sort is unchecked against measurements", "r²SCAN": -0.92, "HSE06": -0.9, "PBEsol": -0.93}, {"member": "bare monoclinic ZrO₂(-111)", "note": "1s of O in Hhfac, bonded to H and C, and to Zr of the surface; counted from free Hhfac's O bonded to H and C; its sort is unchecked against measurements", "r²SCAN": -2.06, "HSE06": -1.98, "PBEsol": -2.04}, {"member": "bare bixbyite In₂O₃(111)", "note": "1s of O in Hhfac, bonded to H and C, and to In of the surface; counted from free Hhfac's O bonded to H and C; its sort is unchecked against measurements", "r²SCAN": -2.42, "HSE06": -2.38, "PBEsol": -2.4}, {"member": "bare hexagonal La₂O₃(0001)", "note": "1s of O in Hhfac, bonded to H and C, and to La of the surface; counted from free Hhfac's O bonded to H and C; its own record has a doubt; its sort is unchecked against measurements. Its energy was slow to settle, as La₂O₃'s is without a hole too.", "r²SCAN": -3.1, "HSE06": -3.03, "PBEsol": -3.08}, {"member": "bare monoclinic HfO₂(-111)", "note": "1s of O in Hhfac, bonded to H and C, and to Hf of the surface; counted from free Hhfac's O bonded to H and C; its sort is unchecked against measurements", "r²SCAN": -1.29, "HSE06": -1.22, "PBEsol": -1.29}], "agreement": {"margin": 0.1, "all methods": {"on_each_member's_sign": {"agree": 9, "disagree": 0}, "on_each_pair's_order": {"agree": 35, "disagree": 0, "too_close_to_tell": 1}}, "HSE06 against r²SCAN": {"on_each_member's_sign": {"agree": 9, "disagree": 0}, "on_each_pair's_order": {"agree": 35, "disagree": 0, "too_close_to_tell": 1}, "mean_difference": 0.0322, "mean_absolute_difference_as_percent_of_the_mean_size": 2.2, "mean_absolute_difference_in_changes_between_members_as_percent_of_their_mean_size": 5.0}, "PBEsol against r²SCAN": {"on_each_member's_sign": {"agree": 9, "disagree": 0}, "on_each_pair's_order": {"agree": 35, "disagree": 0, "too_close_to_tell": 1}, "mean_difference": 0.01, "mean_absolute_difference_as_percent_of_the_mean_size": 0.8, "mean_absolute_difference_in_changes_between_members_as_percent_of_their_mean_size": 2.5}}}, {"quantity": "C 1s binding energy from the clean face's vacuum level, in eV", "methods_and_checks": ["Plane-wave PAW DFT in VASP 6.6.1, as the difference of total energies with and without a core hole, corrected on a surface for the hole's periodic images. Each functional takes the same structure, which r²SCAN+rVV10 in our DFT code relaxed, mostly from a learned potential's proposal. Each element's binding energies are tied to one measured line, so the functionals' agreement on their size shows little, and it's their changes between members that test them. The runs have a frozen core, and on our test molecules r²SCAN's 2p shifts of Al, Si, P and S were on average 6 to 7% larger than all-electron PySCF's, by up to 0.6 eV, and some metals' were off by as large a share or more. A small shift whose initial- and final-state parts nearly cancel can be off by a larger one. A member with unlike atoms of an element gives the sort that its note names. Unless the quantity names an element, that atom can be of another element from one member to the next, as the one that binds comes first. Outside metals each face has its own zero, its vacuum level, so a change of binding energy between faces includes that of their potentials, and spectra wouldn't show it as it stands. Members can differ in their site and coverage, and their own records have the known errors."], "members": [{"member": "bare MgO(100)", "note": "1s of C in Hhfac, bonded to O and 2 C, and to O of the surface; its sort is unchecked against measurements", "r²SCAN": 293.1, "HSE06": 293.2, "PBEsol": 293.04}, {"member": "bare α-Al₂O₃(0001)", "note": "1s of C in Hhfac, bonded to O and 2 C, and to O of the surface; its sort is unchecked against measurements", "r²SCAN": 294.31, "HSE06": 294.46, "PBEsol": 294.22}, {"member": "bare anatase TiO₂(101)", "note": "1s of C in Hhfac, bonded to O and 2 C, and to O of the surface; its sort is unchecked against measurements", "r²SCAN": 293.98, "HSE06": 294.19, "PBEsol": 293.87}, {"member": "bare Cu₂O(111)", "note": "1s of C in Hhfac, bonded to O and 2 C, and to O of the surface; its own record has a doubt; its sort is unchecked against measurements. Its energy was slow to settle, probably as electrons drifted into a level that the hole pulls down, so every functional's value may include some or all of that transfer.", "HSE06": 293.61, "PBEsol": 293.31}, {"member": "bare β-Ga₂O₃(010)", "note": "1s of C in Hhfac, bonded to O and 2 C, and to O of the surface; its sort is unchecked against measurements", "r²SCAN": 294.55, "HSE06": 294.72, "PBEsol": 294.46}, {"member": "bare monoclinic ZrO₂(-111)", "note": "1s of C in Hhfac, bonded to O and 2 C, and to O of the surface; its sort is unchecked against measurements", "r²SCAN": 293.77, "HSE06": 293.97, "PBEsol": 293.7}, {"member": "bare bixbyite In₂O₃(111)", "note": "1s of C in Hhfac, bonded to O and 2 C, and to O of the surface; its sort is unchecked against measurements", "r²SCAN": 293.58, "HSE06": 293.74, "PBEsol": 293.5}, {"member": "bare hexagonal La₂O₃(0001)", "note": "1s of C in Hhfac, bonded to O and 2 C, and to O of the surface; its own record has a doubt; its sort is unchecked against measurements. Its energy was slow to settle, as La₂O₃'s is without a hole too.", "r²SCAN": 293.1, "HSE06": 293.29, "PBEsol": 293.03}, {"member": "bare monoclinic HfO₂(-111)", "note": "1s of C in Hhfac, bonded to O and 2 C, and to O of the surface; its sort is unchecked against measurements", "r²SCAN": 294.23, "HSE06": 294.45, "PBEsol": 294.13}]}, {"quantity": "shift from free Hhfac's C bonded to O and 2 C, in eV", "methods_and_checks": ["Plane-wave PAW DFT in VASP 6.6.1, as the difference of total energies with and without a core hole, corrected on a surface for the hole's periodic images. Each functional takes the same structure, which r²SCAN+rVV10 in our DFT code relaxed, mostly from a learned potential's proposal. Each element's binding energies are tied to one measured line, so the functionals' agreement on their size shows little, and it's their changes between members that test them. The runs have a frozen core, and on our test molecules r²SCAN's 2p shifts of Al, Si, P and S were on average 6 to 7% larger than all-electron PySCF's, by up to 0.6 eV, and some metals' were off by as large a share or more. A small shift whose initial- and final-state parts nearly cancel can be off by a larger one. A member with unlike atoms of an element gives the sort that its note names. Unless the quantity names an element, that atom can be of another element from one member to the next, as the one that binds comes first. Outside metals each face has its own zero, its vacuum level, so a change of binding energy between faces includes that of their potentials, and spectra wouldn't show it as it stands. Members can differ in their site and coverage, and their own records have the known errors."], "members": [{"member": "bare MgO(100)", "note": "1s of C in Hhfac, bonded to O and 2 C, and to O of the surface; counted from free Hhfac's C bonded to O and 2 C (the one at 294.33 eV in r²SCAN, 1.31, 1.36 and 1.52 Å from its heavy neighbours); its sort is unchecked against measurements", "r²SCAN": -1.23, "HSE06": -1.28, "PBEsol": -1.22}, {"member": "bare α-Al₂O₃(0001)", "note": "1s of C in Hhfac, bonded to O and 2 C, and to O of the surface; counted from free Hhfac's C bonded to O and 2 C (the one at 294.47 eV in r²SCAN, 1.23, 1.43 and 1.54 Å from its heavy neighbours); its sort is unchecked against measurements", "r²SCAN": -0.15, "HSE06": -0.27, "PBEsol": -0.14}, {"member": "bare anatase TiO₂(101)", "note": "1s of C in Hhfac, bonded to O and 2 C, and to O of the surface; counted from free Hhfac's C bonded to O and 2 C (the one at 294.33 eV in r²SCAN, 1.31, 1.36 and 1.52 Å from its heavy neighbours); its sort is unchecked against measurements", "r²SCAN": -0.35, "HSE06": -0.3, "PBEsol": -0.39}, {"member": "bare Cu₂O(111)", "note": "1s of C in Hhfac, bonded to O and 2 C, and to O of the surface; counted from free Hhfac's C bonded to O and 2 C (the one at 294.33 eV in r²SCAN, 1.31, 1.36 and 1.52 Å from its heavy neighbours); its own record has a doubt; its sort is unchecked against measurements. Its energy was slow to settle, probably as electrons drifted into a level that the hole pulls down, so every functional's value may include some or all of that transfer.", "HSE06": -0.88}, {"member": "bare β-Ga₂O₃(010)", "note": "1s of C in Hhfac, bonded to O and 2 C, and to O of the surface; counted from free Hhfac's C bonded to O and 2 C (the one at 294.47 eV in r²SCAN, 1.23, 1.43 and 1.54 Å from its heavy neighbours); its sort is unchecked against measurements", "r²SCAN": 0.09, "HSE06": -0.01, "PBEsol": 0.1}, {"member": "bare monoclinic ZrO₂(-111)", "note": "1s of C in Hhfac, bonded to O and 2 C, and to O of the surface; counted from free Hhfac's C bonded to O and 2 C (the one at 294.33 eV in r²SCAN, 1.31, 1.36 and 1.52 Å from its heavy neighbours); its sort is unchecked against measurements", "HSE06": -0.52, "PBEsol": -0.57}, {"member": "bare bixbyite In₂O₃(111)", "note": "1s of C in Hhfac, bonded to O and 2 C, and to O of the surface; counted from free Hhfac's C bonded to O and 2 C (the one at 294.33 eV in r²SCAN, 1.31, 1.36 and 1.52 Å from its heavy neighbours); its sort is unchecked against measurements", "r²SCAN": -0.75, "HSE06": -0.74}, {"member": "bare hexagonal La₂O₃(0001)", "note": "1s of C in Hhfac, bonded to O and 2 C, and to O of the surface; counted from free Hhfac's C bonded to O and 2 C (the one at 294.33 eV in r²SCAN, 1.31, 1.36 and 1.52 Å from its heavy neighbours); its own record has a doubt; its sort is unchecked against measurements. Its energy was slow to settle, as La₂O₃'s is without a hole too.", "r²SCAN": -1.23, "HSE06": -1.19, "PBEsol": -1.24}, {"member": "bare monoclinic HfO₂(-111)", "note": "1s of C in Hhfac, bonded to O and 2 C, and to O of the surface; counted from free Hhfac's C bonded to O and 2 C (the one at 294.33 eV in r²SCAN, 1.31, 1.36 and 1.52 Å from its heavy neighbours); its sort is unchecked against measurements", "r²SCAN": -0.09, "HSE06": -0.03, "PBEsol": -0.13}]}, {"quantity": "shift from free Hhfac's C bonded to H and 2 C, in eV", "methods_and_checks": ["Plane-wave PAW DFT in VASP 6.6.1, as the difference of total energies with and without a core hole, corrected on a surface for the hole's periodic images. Each functional takes the same structure, which r²SCAN+rVV10 in our DFT code relaxed, mostly from a learned potential's proposal. Each element's binding energies are tied to one measured line, so the functionals' agreement on their size shows little, and it's their changes between members that test them. The runs have a frozen core, and on our test molecules r²SCAN's 2p shifts of Al, Si, P and S were on average 6 to 7% larger than all-electron PySCF's, by up to 0.6 eV, and some metals' were off by as large a share or more. A small shift whose initial- and final-state parts nearly cancel can be off by a larger one. A member with unlike atoms of an element gives the sort that its note names. Unless the quantity names an element, that atom can be of another element from one member to the next, as the one that binds comes first. Outside metals each face has its own zero, its vacuum level, so a change of binding energy between faces includes that of their potentials, and spectra wouldn't show it as it stands. Members can differ in their site and coverage, and their own records have the known errors."], "members": [{"member": "bare MgO(100)", "note": "1s of C in Hhfac, bonded to H and 2 C, and to Mg of the surface; counted from free Hhfac's C bonded to H and 2 C; its sort is unchecked against measurements", "r²SCAN": -3.2, "HSE06": -3.27, "PBEsol": -3.13}, {"member": "bare α-Al₂O₃(0001)", "note": "1s of C in Hhfac, bonded to H and 2 C; counted from free Hhfac's C bonded to H and 2 C; its sort is unchecked against measurements", "r²SCAN": -1.68, "HSE06": -1.66, "PBEsol": -1.68}, {"member": "bare anatase TiO₂(101)", "note": "1s of C in Hhfac, bonded to H and 2 C; counted from free Hhfac's C bonded to H and 2 C; its sort is unchecked against measurements", "r²SCAN": -2.02, "HSE06": -1.97, "PBEsol": -2.02}, {"member": "bare Cu₂O(111)", "note": "1s of C in Hhfac, bonded to H and 2 C, and to Cu of the surface; counted from free Hhfac's C bonded to H and 2 C; its own record has a doubt; its sort is unchecked against measurements", "r²SCAN": -2.18, "HSE06": -2.18, "PBEsol": -2.12}, {"member": "bare β-Ga₂O₃(010)", "note": "1s of C in Hhfac, bonded to H and 2 C; counted from free Hhfac's C bonded to H and 2 C; its sort is unchecked against measurements", "r²SCAN": -1.0, "HSE06": -0.91, "PBEsol": -1.02}, {"member": "bare monoclinic ZrO₂(-111)", "note": "1s of C in Hhfac, bonded to H and 2 C; counted from free Hhfac's C bonded to H and 2 C; its sort is unchecked against measurements", "r²SCAN": -2.32, "HSE06": -2.3, "PBEsol": -2.28}, {"member": "bare bixbyite In₂O₃(111)", "note": "1s of C in Hhfac, bonded to H and 2 C; counted from free Hhfac's C bonded to H and 2 C; its sort is unchecked against measurements", "r²SCAN": -2.4, "HSE06": -2.38, "PBEsol": -2.37}, {"member": "bare hexagonal La₂O₃(0001)", "note": "1s of C in Hhfac, bonded to H and 2 C, and to La of the surface; counted from free Hhfac's C bonded to H and 2 C; its own record has a doubt; its sort is unchecked against measurements. Its energy was slow to settle, as La₂O₃'s is without a hole too.", "r²SCAN": -2.86, "HSE06": -2.81, "PBEsol": -2.81}, {"member": "bare monoclinic HfO₂(-111)", "note": "1s of C in Hhfac, bonded to H and 2 C; counted from free Hhfac's C bonded to H and 2 C; its sort is unchecked against measurements", "r²SCAN": -2.08, "HSE06": -2.07, "PBEsol": -2.05}], "agreement": {"margin": 0.1, "all methods": {"on_each_member's_sign": {"agree": 9, "disagree": 0}, "on_each_pair's_order": {"agree": 32, "disagree": 0, "too_close_to_tell": 4}}, "HSE06 against r²SCAN": {"on_each_member's_sign": {"agree": 9, "disagree": 0}, "on_each_pair's_order": {"agree": 33, "disagree": 0, "too_close_to_tell": 3}, "mean_difference": 0.0211, "mean_absolute_difference_as_percent_of_the_mean_size": 1.7, "mean_absolute_difference_in_changes_between_members_as_percent_of_their_mean_size": 6.5}, "PBEsol against r²SCAN": {"on_each_member's_sign": {"agree": 9, "disagree": 0}, "on_each_pair's_order": {"agree": 32, "disagree": 0, "too_close_to_tell": 4}, "mean_difference": 0.0289, "mean_absolute_difference_as_percent_of_the_mean_size": 1.5, "mean_absolute_difference_in_changes_between_members_as_percent_of_their_mean_size": 4.9}}}, {"quantity": "shift from free Hhfac's O bonded to C, in eV", "methods_and_checks": ["Plane-wave PAW DFT in VASP 6.6.1, as the difference of total energies with and without a core hole, corrected on a surface for the hole's periodic images. Each functional takes the same structure, which r²SCAN+rVV10 in our DFT code relaxed, mostly from a learned potential's proposal. Each element's binding energies are tied to one measured line, so the functionals' agreement on their size shows little, and it's their changes between members that test them. The runs have a frozen core, and on our test molecules r²SCAN's 2p shifts of Al, Si, P and S were on average 6 to 7% larger than all-electron PySCF's, by up to 0.6 eV, and some metals' were off by as large a share or more. A small shift whose initial- and final-state parts nearly cancel can be off by a larger one. A member with unlike atoms of an element gives the sort that its note names. Unless the quantity names an element, that atom can be of another element from one member to the next, as the one that binds comes first. Outside metals each face has its own zero, its vacuum level, so a change of binding energy between faces includes that of their potentials, and spectra wouldn't show it as it stands. Members can differ in their site and coverage, and their own records have the known errors."], "members": [{"member": "bare MgO(100)", "note": "1s of O in Hhfac, bonded to C; counted from free Hhfac's O bonded to C; its sort is unchecked against measurements", "r²SCAN": -3.21, "HSE06": -3.35, "PBEsol": -3.18}, {"member": "bare α-Al₂O₃(0001)", "note": "1s of O in Hhfac, bonded to C, and to Al of the surface; counted from free Hhfac's O bonded to C; its sort is unchecked against measurements", "HSE06": -1.55, "PBEsol": -1.48}, {"member": "bare anatase TiO₂(101)", "note": "1s of O in Hhfac, bonded to C, and to Ti of the surface; counted from free Hhfac's O bonded to C; its sort is unchecked against measurements", "HSE06": -2.01, "PBEsol": -1.99}, {"member": "bare Cu₂O(111)", "note": "1s of O in Hhfac, bonded to C; counted from free Hhfac's O bonded to C; its own record has a doubt; its sort is unchecked against measurements. Its energy was slow to settle, probably as electrons drifted into a level that the hole pulls down, so every functional's value may include some or all of that transfer.", "r²SCAN": -2.68, "HSE06": -2.66, "PBEsol": -2.65}, {"member": "bare β-Ga₂O₃(010)", "note": "1s of O in Hhfac, bonded to C, and to Ga of the surface; counted from free Hhfac's O bonded to C; its sort is unchecked against measurements", "HSE06": -0.55, "PBEsol": -0.54}, {"member": "bare monoclinic ZrO₂(-111)", "note": "1s of O in Hhfac, bonded to C, and to Zr of the surface; counted from free Hhfac's O bonded to C; its sort is unchecked against measurements", "r²SCAN": -2.42, "HSE06": -2.49, "PBEsol": -2.38}, {"member": "bare bixbyite In₂O₃(111)", "note": "1s of O in Hhfac, bonded to C, and to In of the surface; counted from free Hhfac's O bonded to C; its sort is unchecked against measurements", "HSE06": -2.24}, {"member": "bare hexagonal La₂O₃(0001)", "note": "1s of O in Hhfac, bonded to C, and to La of the surface; counted from free Hhfac's O bonded to C; its own record has a doubt; its sort is unchecked against measurements. Its energy was slow to settle, as La₂O₃'s is without a hole too.", "r²SCAN": -2.98, "HSE06": -3.02, "PBEsol": -2.95}, {"member": "bare monoclinic HfO₂(-111)", "note": "1s of O in Hhfac, bonded to C, and to Hf of the surface; counted from free Hhfac's O bonded to C; its sort is unchecked against measurements", "r²SCAN": -2.05, "HSE06": -2.13, "PBEsol": -2.04}]}, {"quantity": "shift from free Hhfac's C bonded to 3 F and C, in eV", "methods_and_checks": ["Plane-wave PAW DFT in VASP 6.6.1, as the difference of total energies with and without a core hole, corrected on a surface for the hole's periodic images. Each functional takes the same structure, which r²SCAN+rVV10 in our DFT code relaxed, mostly from a learned potential's proposal. Each element's binding energies are tied to one measured line, so the functionals' agreement on their size shows little, and it's their changes between members that test them. The runs have a frozen core, and on our test molecules r²SCAN's 2p shifts of Al, Si, P and S were on average 6 to 7% larger than all-electron PySCF's, by up to 0.6 eV, and some metals' were off by as large a share or more. A small shift whose initial- and final-state parts nearly cancel can be off by a larger one. A member with unlike atoms of an element gives the sort that its note names. Unless the quantity names an element, that atom can be of another element from one member to the next, as the one that binds comes first. Outside metals each face has its own zero, its vacuum level, so a change of binding energy between faces includes that of their potentials, and spectra wouldn't show it as it stands. Members can differ in their site and coverage, and their own records have the known errors."], "members": [{"member": "bare MgO(100)", "note": "1s of C in Hhfac, bonded to 3 F and C; the mean of 1 at -2.20 and 1 at -2.28 in r²SCAN; counted from free Hhfac's C bonded to 3 F and C (the one at 298.76 eV in r²SCAN, 1.32, 1.34, 1.35 and 1.54 Å from its heavy neighbours) and free Hhfac's C bonded to 3 F and C (the one at 299.11 eV in r²SCAN, 1.34, 1.34, 1.34 and 1.52 Å from its heavy neighbours); its own record has a doubt; its sort is unchecked against measurements. At least one line's energy was slow to settle, probably as electrons drifted into a level that the hole pulls down, so every functional's value may include some or all of that transfer.", "r²SCAN": -2.24, "HSE06": -2.27, "PBEsol": -2.23}, {"member": "bare α-Al₂O₃(0001)", "note": "1s of C in Hhfac, bonded to 3 F and C; counted from free Hhfac's C bonded to 3 F and C (the one at 298.76 eV in r²SCAN, 1.32, 1.34, 1.35 and 1.54 Å from its heavy neighbours); its own record has a doubt; its sort is unchecked against measurements. Its energy was slow to settle, probably as electrons drifted into a level that the hole pulls down, so every functional's value may include some or all of that transfer. Its values, but for PBEsol's, are from a second start, which stops sooner, with less transfer of electrons, and where a transfer is real the first may be the better. Of its like atoms that share a line, only the one with the hole gives the shift. They differ in the gas, so a step to another member can include a change of atom.", "HSE06": -0.74, "PBEsol": -0.82}, {"member": "bare anatase TiO₂(101)", "note": "1s of C in Hhfac, bonded to 3 F and C; counted from free Hhfac's C bonded to 3 F and C (the one at 298.76 eV in r²SCAN, 1.32, 1.34, 1.35 and 1.54 Å from its heavy neighbours); its sort is unchecked against measurements. Of its like atoms that share a line, only the one with the hole gives the shift. They differ in the gas, so a step to another member can include a change of atom.", "r²SCAN": -1.19, "HSE06": -1.16, "PBEsol": -1.24}, {"member": "bare Cu₂O(111)", "note": "1s of C in Hhfac, bonded to 3 F and C; counted from free Hhfac's C bonded to 3 F and C (the one at 298.76 eV in r²SCAN, 1.32, 1.34, 1.35 and 1.54 Å from its heavy neighbours); its own record has a doubt; its sort is unchecked against measurements. Its energy was slow to settle, probably as electrons drifted into a level that the hole pulls down, so every functional's value may include some or all of that transfer. Of its like atoms that share a line, only the one with the hole gives the shift. They differ in the gas, so a step to another member can include a change of atom.", "r²SCAN": -1.93, "HSE06": -1.89, "PBEsol": -1.9}, {"member": "bare β-Ga₂O₃(010)", "note": "1s of C in Hhfac, bonded to 3 F and C; the mean of 1 at -0.97 and 1 at -0.50 in r²SCAN; counted from free Hhfac's C bonded to 3 F and C (the one at 298.76 eV in r²SCAN, 1.32, 1.34, 1.35 and 1.54 Å from its heavy neighbours) and free Hhfac's C bonded to 3 F and C (the one at 299.11 eV in r²SCAN, 1.34, 1.34, 1.34 and 1.52 Å from its heavy neighbours); its own record has a doubt; its sort is unchecked against measurements. At least one line's energy was slow to settle, probably as electrons drifted into a level that the hole pulls down, so every functional's value may include some or all of that transfer.", "HSE06": -0.72, "PBEsol": -0.77}, {"member": "bare monoclinic ZrO₂(-111)", "note": "1s of C in Hhfac, bonded to 3 F and C; counted from free Hhfac's C bonded to 3 F and C (the one at 299.11 eV in r²SCAN, 1.34, 1.34, 1.34 and 1.52 Å from its heavy neighbours); its sort is unchecked against measurements. Of its like atoms that share a line, only the one with the hole gives the shift. They differ in the gas, so a step to another member can include a change of atom.", "r²SCAN": -1.83, "HSE06": -1.81, "PBEsol": -1.8}, {"member": "bare bixbyite In₂O₃(111)", "note": "1s of C in Hhfac, bonded to 3 F and C; counted from free Hhfac's C bonded to 3 F and C (the one at 299.11 eV in r²SCAN, 1.34, 1.34, 1.34 and 1.52 Å from its heavy neighbours); its sort is unchecked against measurements. Of its like atoms that share a line, only the one with the hole gives the shift. They differ in the gas, so a step to another member can include a change of atom.", "r²SCAN": -2.14, "PBEsol": -2.11}, {"member": "bare hexagonal La₂O₃(0001)", "note": "1s of C in Hhfac, bonded to 3 F and C; counted from free Hhfac's C bonded to 3 F and C (the one at 299.11 eV in r²SCAN, 1.34, 1.34, 1.34 and 1.52 Å from its heavy neighbours); its own record has a doubt; its sort is unchecked against measurements. Its energy was slow to settle, as La₂O₃'s is without a hole too. Of its like atoms that share a line, only the one with the hole gives the shift. They differ in the gas, so a step to another member can include a change of atom.", "r²SCAN": -2.38, "HSE06": -2.35, "PBEsol": -2.35}, {"member": "bare monoclinic HfO₂(-111)", "note": "1s of C in Hhfac, bonded to 3 F and C; counted from free Hhfac's C bonded to 3 F and C (the one at 299.11 eV in r²SCAN, 1.34, 1.34, 1.34 and 1.52 Å from its heavy neighbours); its sort is unchecked against measurements. Of its like atoms that share a line, only the one with the hole gives the shift. They differ in the gas, so a step to another member can include a change of atom.", "r²SCAN": -1.5, "HSE06": -1.48, "PBEsol": -1.49}]}, {"quantity": "shift from the substrate's own line, of a surface atom that the species has changed, in eV", "methods_and_checks": ["Plane-wave PAW DFT in VASP 6.6.1, as the difference of total energies with and without a core hole, corrected on a surface for the hole's periodic images. Each functional takes the same structure, which r²SCAN+rVV10 in our DFT code relaxed, mostly from a learned potential's proposal. Each element's binding energies are tied to one measured line, so the functionals' agreement on their size shows little, and it's their changes between members that test them. The runs have a frozen core, and on our test molecules r²SCAN's 2p shifts of Al, Si, P and S were on average 6 to 7% larger than all-electron PySCF's, by up to 0.6 eV, and some metals' were off by as large a share or more. A small shift whose initial- and final-state parts nearly cancel can be off by a larger one. A member with unlike atoms of an element gives the sort that its note names. Unless the quantity names an element, that atom can be of another element from one member to the next, as the one that binds comes first. Outside metals each face has its own zero, its vacuum level, so a change of binding energy between faces includes that of their potentials, and spectra wouldn't show it as it stands. Members can differ in their site and coverage, and their own records have the known errors."], "members": [{"member": "bare MgO(100)", "note": "2p3/2 of surface Mg bonded to 5 O, and to O of the species; its sort is unchecked against measurements", "r²SCAN": 0.62, "HSE06": 0.67, "PBEsol": 0.61}, {"member": "bare α-Al₂O₃(0001)", "note": "1s of surface O bonded to 2 Al, and to C of the species; its sort is unchecked against measurements", "r²SCAN": 2.07}, {"member": "bare anatase TiO₂(101)", "note": "2p3/2 of surface Ti bonded to 5 O, and to O of the species; its own record has a doubt; its sort is unchecked against measurements. Its energy was slow to settle, probably as electrons drifted into a level that the hole pulls down, so every functional's value may include some or all of that transfer.", "PBEsol": -0.05}, {"member": "bare Cu₂O(111)", "note": "2p3/2 of surface Cu bonded to O, and to C of the species; its own record has a doubt; its sort is unchecked against measurements", "r²SCAN": 0.46, "HSE06": 0.42, "PBEsol": 0.43}, {"member": "bare β-Ga₂O₃(010)", "note": "2p3/2 of surface Ga bonded to 3 O, and to O of the species; the mean of 1 at 0.06 and 1 at 0.47 in r²SCAN; its sort is unchecked against measurements", "r²SCAN": 0.27, "HSE06": 0.26, "PBEsol": 0.29}, {"member": "bare monoclinic ZrO₂(-111)", "note": "3d5/2 of surface Zr bonded to 6 O, and to O of the species; its sort is unchecked against measurements", "r²SCAN": 0.13, "HSE06": 0.15, "PBEsol": 0.11}, {"member": "bare bixbyite In₂O₃(111)", "note": "3d5/2 of surface In bonded to 5 O, and to O of the species; its sort is unchecked against measurements", "r²SCAN": 0.14, "HSE06": 0.13, "PBEsol": 0.12}, {"member": "bare hexagonal La₂O₃(0001)", "note": "1s of surface O bonded to 3 La, and to C of the species; its own record has a doubt; its sort is unchecked against measurements. Its energy was slow to settle, as La₂O₃'s is without a hole too.", "r²SCAN": 2.56, "HSE06": 2.66, "PBEsol": 2.37}, {"member": "bare monoclinic HfO₂(-111)", "note": "4f7/2 of surface Hf bonded to 6 O, and to O of the species; its sort is unchecked against measurements", "r²SCAN": -0.06, "HSE06": -0.05, "PBEsol": -0.07}]}]}